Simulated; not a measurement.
{"material": "amorphous Nb₄₇Bi₂₄La₁₅Zn₁₄ oxide", "nominal_atomic_percent": {"Bi": 8.28, "La": 5.17, "Nb": 16.21, "O": 65.52, "Zn": 4.83}, "how_its_cells_were_made": "The learned potential PET-MAD-S 1.6 cooled 6 melts of about 101 atoms (starting temperature 3400 to 4100 K) at 74 to 91 K/ps, with its pressure corrected to DFT's, to 45% of their starting temperature, and then to 300 K in a few ps. VASP, in r²SCAN+rVV10 without spin, then relaxed each glass's atoms and volume at 0 K. Springs kept the hot anions from pairing. So fast a quench leaves more disorder than a real glass has, and the composition may really crystallise or unmix.", "cell": "Number 2 of 6. One cell's values scatter about the glass's.", "atoms_in_the_cell": {"Bi": 9, "La": 5, "Nb": 16, "O": 66, "Zn": 5}, "structure": {"method": "A learned potential's quench, last relaxed in r²SCAN+rVV10 by our DFT code.", "cubic_cell_side_angstrom": 11.337, "positions_angstrom": {"Bi": [[6.17, 2.29, 8.08], [8.78, 8.04, 10.84], [10.77, 7.01, 6.22], [2.35, 4.01, 0.94], [2.67, 0.08, 2.43], [5.7, 8.91, 3.95], [7.78, 0.91, 4.04], [0.29, 2.21, 10.28], [4.79, 5.61, 9.49]], "La": [[3.96, 8.76, 11.29], [3.85, 5.97, 5.0], [6.43, 2.44, 0.51], [10.1, 3.01, 6.81], [10.01, 5.2, 1.67]], "Nb": [[3.95, 8.95, 7.51], [9.4, 8.89, 3.16], [7.33, 5.04, 5.04], [3.42, 0.64, 10.04], [4.68, 3.13, 3.19], [6.66, 10.3, 1.03], [4.51, 0.38, 5.43], [0.57, 9.82, 11.32], [8.34, 4.72, 10.07], [2.34, 4.19, 7.71], [10.92, 11.14, 5.04], [6.02, 6.34, 1.7], [1.74, 7.09, 9.01], [0.02, 2.22, 3.02], [7.36, 7.31, 7.39], [1.5, 7.45, 2.78]], "O": [[4.81, 1.82, 6.58], [10.46, 7.37, 2.92], [4.73, 6.44, 0.21], [4.06, 8.14, 5.91], [3.94, 10.43, 3.97], [8.56, 8.74, 7.39], [0.61, 11.24, 6.5], [2.39, 3.84, 5.9], [5.1, 1.58, 9.82], [1.71, 8.14, 10.58], [1.15, 6.13, 1.6], [0.03, 6.88, 8.35], [2.49, 6.05, 7.28], [9.65, 6.0, 10.65], [0.24, 3.81, 0.25], [5.95, 8.72, 7.71], [0.1, 4.07, 3.27], [5.05, 11.13, 0.62], [5.64, 8.55, 1.79], [9.23, 0.19, 5.93], [3.8, 1.66, 4.1], [9.8, 2.19, 2.07], [0.88, 0.39, 3.62], [7.94, 3.52, 5.91], [3.86, 7.64, 9.07], [8.6, 6.27, 6.26], [5.59, 4.18, 4.62], [2.48, 10.74, 11.23], [6.45, 4.14, 10.08], [0.78, 3.28, 8.38], [9.53, 10.94, 3.18], [2.01, 8.74, 7.8], [8.4, 9.11, 1.47], [3.32, 7.34, 2.95], [7.46, 6.43, 9.04], [4.26, 10.26, 9.3], [4.25, 2.59, 1.4], [5.86, 4.53, 1.86], [6.74, 10.66, 2.94], [7.83, 0.39, 0.53], [9.06, 3.55, 8.87], [7.68, 6.55, 0.87], [8.5, 3.78, 0.31], [10.65, 8.57, 0.48], [2.42, 5.39, 9.71], [10.82, 9.31, 4.64], [6.11, 6.26, 6.32], [1.68, 2.25, 2.07], [3.27, 4.41, 3.21], [8.08, 8.49, 4.3], [10.69, 1.92, 4.8], [1.32, 6.67, 4.58], [11.04, 4.93, 6.15], [6.39, 2.13, 2.89], [1.59, 9.24, 1.92], [2.35, 2.21, 10.74], [3.64, 10.68, 6.73], [6.58, 9.19, 10.73], [5.96, 6.6, 3.59], [6.3, 11.14, 5.45], [0.07, 10.21, 9.6], [4.03, 3.73, 8.3], [7.1, 0.3, 8.25], [8.36, 5.11, 3.58], [2.31, 0.69, 8.64], [11.33, 0.15, 0.72]], "Zn": [[1.07, 4.7, 4.75], [6.22, 10.25, 9.16], [1.2, 10.5, 8.1], [8.0, 10.54, 6.97], [9.56, 0.36, 1.32]]}}, "density": {"method": "The volume that VASP's r²SCAN+rVV10 gave after the learned potential's quench.", "known_error": "It was 4% from the measured density (root mean square) in 45 oxide glasses and dense films.", "g_per_cm3": 6.2}, "thermal_conductivity": {"method": "Calculated by the harmonic theory of Allen and Feldman, in r²SCAN+rVV10 without spin, by our plane-wave PAW DFT code. That relaxed the cell's atoms again at its volume, to 0.003 eV/Å, and found its force constants by perturbation theory, at 500 eV and Γ. They were interpolated to 4×4×4 wavevectors, with the long-ranged forces of the Born charges. A mode's diffusivity sums its couplings to the others by the heat flux, and we gave that sum's delta function a Gaussian's standard deviation of 0.94 meV, which is four spacings of the lower half of the modes. The modes have Bose–Einstein statistics, and the structure is frozen at every temperature. Anharmonicity, the long free paths of sound waves, any electrons' heat and a film's interfaces are left out.", "known_error": "It usually reads low, and it failed its check on films. For about 55 bulk oxide glasses at room temperature, it gave a median 0.8 of the measured value, and 0.65 to 1.1 for eight in ten. About a quarter of those were measured as diffusivities, which we multiplied by our own heat capacities. For 19 oxide and nitride films the median was 0.8 too, but that range was 0.5 to 1.6, and it predicted the changes between one laboratory's films no better than assuming none. In–Zn and In–Ga–Zn oxides read 0.45 to 0.75, and no oxide of Hf or Zr could be checked. Other temperatures are nearly unchecked, and the cold values can be much lower still, as Si₃N₄'s was at 100 K.", "cautions": ["Some of these results are doubtful; see the notes after them."], "at_300_k_w_per_m_k": 0.647, "along_x_y_and_z_at_300_k_w_per_m_k": [0.627, 0.66, 0.654], "by_temperature_w_per_m_k": {"100 K": 0.357, "150 K": 0.467, "200 K": 0.546, "250 K": 0.605, "300 K": 0.647, "400 K": 0.701, "500 K": 0.731, "600 K": 0.75}, "notes_on_the_results": {"cautions": ["In this cell, some interpolated modes away from Γ are imaginary, and are left out."]}}, "dielectric_response": {"method": "Perturbation theory in r²SCAN+rVV10 by our DFT code, on a shifted 2×2×2 mesh, with the ions' part from the harmonic modes at Γ. One soft mode can dominate that part in a cell.", "known_error": "These weren't themselves checked against measurements. In 356 oxide cells both constants were a median 2% above those of a method in VASP, whose static constant erred by about 25% against measured oxides. That one was 1.6 to 1.8 times too high for five of nine films with much La or Zr, and only 0.4 to 0.6 of the four highest measured constants, those of Nb₂O₅, SrTa₂O₆, LaLuO₃ and a bismuth borate.", "electronic_dielectric_constant": 4.71, "static_dielectric_constant": 33.5, "mean_born_charges_e": {"Bi": 4.41, "La": 4.48, "Nb": 5.65, "O": -2.48, "Zn": 2.27}}, "run_times": ["r²SCAN+rVV10 relaxation, perturbation theory with a field and Allen–Feldman sums in our DFT code (101 atoms): 898 s on 16 vCPUs (AMD EPYC)."]}